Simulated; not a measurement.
{"formula": "NdPtAl", "space_group": "Pnma", "property": "optical response and colour of a metal", "method": {"name": "r²SCAN", "program": "our DFT code", "known_error": "In our tests on 21 metals, its reflectance near 633 nm missed the measured one by 4 percentage points in the median, but by 19 to 28 in copper, TiN and AuAl₂, and in an earlier test by 38 in VN."}, "notes": ["The spectrum is that of independent particles, without local fields or spin–orbit coupling. The free electrons' damping isn't calculated, but taken as 0.1 eV. The transitions between bands are smeared by 0.1 eV, and their lifetimes, which would smooth peaks and dips, are left out.", "A reflectance is a flat surface's at normal incidence, and the colour is that of its mirror reflection in daylight. They and ε are means over polarisations. The film is free-standing and has that mean ε, and the sunlight is AM1.5G. The sphere is far smaller than the wavelength, and a value for a range is a mean over photon energy.", "The 4f electrons of Nd are held in the core, so every transition from or to them is missing.", "The lowest plasmon is taken as the first energy at which ε₁ rises through zero with an ε₂ under 2, or under 5 if that zero is sharp. The strongest peak of energy loss can lie far higher. Over 8 eV ε₁ often grazes zero, so the plasmon can be many eV wide, and another zero could have counted. Its energy hasn't been tested against measurement.", "The remaining notes are on the crystal's structure and ground state.", "Nd is calculated as trivalent, with its 4f electrons held in the core, so their moment and levels are left out. Its PAW file is pslibrary's, regenerated with an added f projector that was set by agreement with VASP.", "The ground state's values with spin–orbit coupling are our DFT code's without it, plus the changes that VASP finds in r²SCAN, since our DFT code can't add it with our PAW files that hold 4f electrons in the core."], "caution": "The crystal's structure or ground state is in some doubt; see the notes after the results.", "structure": {"cell": {"a": 7.159, "b": 4.493, "c": 7.804}, "sites": [["Nd", "4c", 0.0305, 0.25, 0.1809], ["Pt", "4c", 0.2831, 0.25, 0.8869], ["Al", "4c", 0.1427, 0.25, 0.5664]], "relaxed_in": "r²SCAN", "starting_structure": "a calculated one from the Materials Project"}, "values": {"unscreened_plasma_energy_of_free_electrons_eV": 3.25, "least_unscreened_plasma_energy_over_polarisations_eV": 2.6, "polarisation_of_plasmon_and_onset": "along b", "lowest_plasmon_eV": 14.31, "interband_onset_eV": null, "reflectance_percent": {"450 nm": 49, "550 nm": 51, "633 nm": 56, "650 nm": 57}, "permittivity_at_633_nm": {"ε1": -2.4, "ε2": 16}, "interband_ε2": {"0.5 eV": 60, "0.75 eV": 58, "1 eV": 46, "1.25 eV": 37, "1.5 eV": 25, "2 eV": 16, "3 eV": 9.0, "5 eV": 8.7}, "plasmonic_quality_−ε1/ε2_at_633_nm": 0.15, "colour_CIELAB": {"L*": 78, "a*": 1, "b*": 4, "C*": 4}, "sunlight_absorbed_by_an_opaque_piece_percent": 40, "daylight_through_a_10_nm_film_percent": 28, "width_of_hyperbolic_range_eV": 0.0, "absorption_of_a_small_sphere_in_water_um2_per_um3": {"400 to 700 nm": 21, "700 to 1350 nm": 4.8}, "mean_interband_ε2_from_800_to_2500_nm": 45}, "ground_state": {"method": "r²SCAN", "program": "our DFT code", "energy_above_hull_meV_per_atom": 0, "magnetic_order_without_4f_moments": "none"}, "notes_on_the_results": {"notes": ["The free electrons' plasma energy is 3.25 eV (3.4 along a, 3.7 along b and 2.6 along c). The plasmon is given for light polarised along b, where the crystal conducts best. That polarisation's ε₁ first rises through zero at 2.64 eV, but with an ε₂ of 8.7 that is too damped to count as a plasmon. The lowest zero that is sharp, or has little loss, is the plasmon at 14.31 eV.", "Up to 8 eV, the mean ε₂ of the transitions between bands has a local peak of 11 at 3.8 eV. For light polarised along b, the ε₂ of the transitions between bands is already over 1 at 0.3 eV, the lowest energy that is looked at, so no onset is given. A clear window, in which it stays under 1 just above the plasmon, is looked for only where the plasmon lies under 5 eV.", "At 633 nm, by axis, ε is −6.2 + 16i along a, −6.1 + 10i along b and 5.2 + 22i along c. Depending on the polarisation, it reflects 59% along a, 58% along b and 52% along c, a contrast of 7 points.", "The absorption of a small sphere of it in water has no strong, clear peak between 0.5 and 5 eV, but rises to 54 μm² per μm³ by 5 eV. The sphere's plasmon needs ε₁ near −3.5 and a small ε₂.", "From 2.65 eV to 4.33 eV, ε₁ is negative for one polarisation and positive for another, and that is the widest of several such stretches. But to count as hyperbolic it has to be larger in size than ε₂ in both, and no such range is 0.05 eV wide. Within that stretch it comes nearest at 3.18 eV, where ε is 2.4 + 7.3i along a, 1.4 + 9.8i along b and −3.2 + 9.7i along c.", "The remaining notes are on the crystal's structure and ground state.", "Learned potentials relaxed some other structures of this formula and put them higher, and DFT didn't calculate them, so one may still be lower."]}, "run_times": {"this_property": ["Our DFT code, r²SCAN single point with independent-particle optics (12 atoms, 224 k-points, 112 empty bands): 49 min on 4 vCPUs (AMD EPYC)."]}}